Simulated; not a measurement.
{"formula": "AlP", "space_group": "F-43m", "property": "a dopant's or impurity's charge states, levels and formation energy", "of": {"defect": "interstitial Cr"}, "series": ["Guests between the atoms in AlP (F-43m)", "Cr between the atoms in different crystals"], "results": {"r²SCAN": {"method": {"name": "r²SCAN supercell at one k-point, searched from several starting structures in PBEsol, corrected for its size, and set against HSE06's band edges, with the energies of the states that are stable or nearly so from a larger supercell of 128 atoms", "program": "VASP 6.6.1 for the supercells and the alignment of the band edges, and our DFT code for the host's permittivities, gap in HSE06 and competing phases, with our own scripts for the search, the relaxations and the size correction", "known_error": "As it's run here, against 10 measured levels of interstitials (all in Si or Ge), this method was 0.08 eV off on average, or 7% of the gap (18% at worst), where guessing mid-gap is 27% off. Any that it didn't find in the gap (2) count as at its edge. That passed our mark. The tests of the method as it's run here weren't blind: the calculation, and our rules for which values count, were refined after results on those cases had been seen, though nothing was fitted to them. Formation energies were checked only for 8 interstitial 3d metals in Si, and were 0.43 eV (16%) from measured ones on average, and mostly too low.", "formation_energies": "They are VASP's, all raised by 0.04 eV, which is our DFT code's difference from it on single points at a charge of +1, each with its own elements. That is because VASP's PAW files here are lighter."}, "values": {"host_band_gap_in_HSE06_eV": 2.28, "stable_charges": [2, 1, 0], "further_charges_may_be_stable": true, "transition_levels": [{"charges": "+2/+1", "above_valence_band_eV": 0.27, "below_conduction_band_eV": 2.01}, {"charges": "+1/0", "above_valence_band_eV": null, "below_conduction_band_eV": null}], "formation_energy_with_fermi_level_at_valence_band_top_eV": {"+3": 0.3, "+2": -0.07, "+1": 0.2, "0": null}, "formation_energy_with_fermi_level_in_mid_gap_eV": 1.34, "growth_for_these_energies": {"favours_the_defect": "most", "chemical_potentials_from_elements_at_0_K_eV": {"Cr": -0.06}, "in_equilibrium_with": ["solid CrAl (structure by analogy)", "solid Cr₂P from the Materials Project"]}, "unpaired_electrons": {"+2": 4, "+1": 5}, "capture_of_a_carrier": {"charge_before": 2, "captures": "electron", "zero_phonon_line_eV": 2.01, "relaxation_energy_eV": 0.18, "mean_phonon_energy_meV": 49, "huang_rhys_factor": 3.7, "classical_barrier_to_nonradiative_capture_eV": 4.55, "emission_peak_if_radiative_eV": 1.83, "emission_width_at_300_K_eV": 0.26}}, "bader_charges": {"method": "Bader's partition of r²SCAN's density in our DFT code, on VASP's structures and spins, in units of e. They are usually much smaller than formal charges.", "by_the_cell's_charge": {"+2": {"guest": 0.9, "nearest_neighbours": [{"element": "Al", "count": 5, "mean_charge": 2.2, "in_the_perfect_crystal": 2.21}, {"element": "P", "count": 4, "mean_charge": -2.12, "in_the_perfect_crystal": -2.21}]}, "+1": {"guest": 0.75, "nearest_neighbours": [{"element": "Al", "count": 6, "mean_charge": 2.2, "in_the_perfect_crystal": 2.21}, {"element": "P", "count": 4, "mean_charge": -2.23, "in_the_perfect_crystal": -2.21}]}}}, "second_code": {"method": "Our DFT code repeated the stable states in r²SCAN as single points on VASP's structures and spins, with its own PAW files and its own energies of the elements. It then searched each for a lower electronic state, with the spin free and the atoms held. The structures, the band edges, any change in a larger supercell and any hydrogen-like estimate are taken from the first calculation, so those aren't checked.", "levels_above_valence_band": {"(+2/+1)": {"VASP_eV": 0.27, "dft_eV": 0.28, "difference_as_percent_of_the_gap": 0.5}}, "formation_energy_from_the_elements_in_mid_gap": {"VASP_eV": 1.24, "dft_eV": 1.28, "difference_as_percent": 2.8}, "search_by_charge": {"+2": "It found no state more than 0.05 eV lower.", "+1": "It found no state more than 0.05 eV lower."}}}, "HSE06": {"method": {"name": "HSE06 supercell at one k-point, with the atoms relaxed from where r²SCAN left them after a search in PBEsol, and corrected for its size, with r²SCAN's changes of energy in a larger supercell of 128 atoms", "program": "Our DFT code, after the semilocal runs in VASP 6.6.1, with our own scripts for the search, the relaxations and the size correction", "known_error": "As it's run here, against 9 measured levels of interstitials (all in Si or Ge), this method was 0.13 eV off on average, or 12% of the gap (28% at worst), where guessing mid-gap is 26% off. Any that it didn't find in the gap (2) count as at its edge. That missed our pass mark, since it lacked over a fifth of the levels. It gave no value for 1 more. The tests of the method as it's run here weren't blind: the calculation, and our rules for which values count, were refined after results on those cases had been seen, though nothing was fitted to them."}, "values": {"host_band_gap_eV": 2.28, "stable_charges": [2, 1, 0], "further_charges_may_be_stable": true, "transition_levels": [{"charges": "+2/+1", "above_valence_band_eV": 0.15, "below_conduction_band_eV": 2.13}, {"charges": "+1/0", "above_valence_band_eV": null, "below_conduction_band_eV": null}], "capture_of_a_carrier": {"charge_before": 2, "captures": "electron", "zero_phonon_line_eV": 2.13, "relaxation_energy_eV": 0.22, "mean_phonon_energy_meV": 49, "huang_rhys_factor": 4.6, "classical_barrier_to_nonradiative_capture_eV": 4.07, "emission_peak_if_radiative_eV": 1.91, "emission_width_at_300_K_eV": 0.29}}}, "DD-RSH-CAM": {"method": {"name": "DD-RSH-CAM supercell at one k-point, with the atoms relaxed from where r²SCAN left them after a search in PBEsol, and corrected for its size, with r²SCAN's changes of energy in a larger supercell of 128 atoms", "program": "Our DFT code, after the semilocal runs in VASP 6.6.1, with our own scripts for the search, the relaxations and the size correction", "known_error": "As it's run here, against 9 measured levels of interstitials (all in Si or Ge), this method was 0.23 eV off on average, or 20% of the gap (54% at worst), and mostly too high, where guessing mid-gap is 26% off. Any that it didn't find in the gap (2) count as at its edge. That missed our pass mark, since it lacked over a fifth of the levels. It gave no value for 1 more. The tests of the method as it's run here weren't blind: the calculation, and our rules for which values count, were refined after results on those cases had been seen, though nothing was fitted to them."}, "values": {"host_band_gap_eV": 2.49, "stable_charges": [2, 1, 0], "further_charges_may_be_stable": true, "transition_levels": [{"charges": "+2/+1", "above_valence_band_eV": 0.38, "below_conduction_band_eV": 2.11}, {"charges": "+1/0", "above_valence_band_eV": null, "below_conduction_band_eV": null}], "capture_of_a_carrier": {"charge_before": 2, "captures": "electron", "zero_phonon_line_eV": 2.11, "relaxation_energy_eV": 0.23, "mean_phonon_energy_meV": 48, "huang_rhys_factor": 4.8, "classical_barrier_to_nonradiative_capture_eV": 3.78, "emission_peak_if_radiative_eV": 1.88, "emission_width_at_300_K_eV": 0.29}}}}, "agreement": "The functionals r²SCAN, HSE06 and DD-RSH-CAM agree that this defect can turn positive (a donor level), and that it is stable at a charge of +2, +1 and 0. A level counts here however deep it is, and needn't dope the crystal. Further charges may be stable in each. The one level that can be compared is (+2/+1): r²SCAN, HSE06 and DD-RSH-CAM put it 12%, 7% and 15% of the way up their gaps, and differ by 8% of the gap. Levels that aren't settled in r²SCAN, HSE06 and DD-RSH-CAM are left out of this comparison, and may differ more. These results aren't independent: the hybrids start from r²SCAN's structures and spins, or from each other's, and try no other charge, and r²SCAN takes HSE06's band edges.", "formation_energy_from_the_elements_in_mid_gap": {"about": "The guest comes from its element at 0 K, and any atom that it replaces returns to its own, so no compound limits their chemical potentials. The Fermi level is in the middle of HSE06's gap, and each method has its own lowest charge there. The elements have r²SCAN's structures and magnetic orders in each method, but for weak moments and moves worth under 0.05 eV, and any change that r²SCAN found in a larger supercell is added in each. Unless it's noted otherwise, the r²SCAN and rev-vdW-DF2 values are VASP's, shifted by our DFT code's difference from it on single points in r²SCAN. The HSE06 value comes from the same code and supercells as its levels, with no dispersion forces. The rev-vdW-DF2 value comes from single points in VASP on r²SCAN's structures and spins, at each charge within 0.5 eV of the lowest in r²SCAN. HSE06's and rev-vdW-DF2's formation energies haven't been checked against measurements.", "r²SCAN": {"program": "VASP, shifted towards our DFT code", "charge": 1, "energy_eV": 1.28}, "HSE06": {"no_value": "It isn't settled in this method."}, "rev-vdW-DF2": {"program": "VASP, shifted towards our DFT code", "charge": 1, "energy_eV": 1.74}, "agreement": {"on_the_sign": "they agree", "spread_eV": 0.46, "spread_as_percent_of_the_mean_size": 30}}, "explaining_quantities": {"about": "These are for the first supercell, and the charges that came out stable, except those whose energy is only an estimate. Each functional relaxes from the last one's structure, and stops once it's predicted to gain under 8 meV more (16 in r²SCAN, after its first step), so distances may be a few hundredths of an Å off its own minimum, or still the last one's. One k-point can split bonds that should be equal, by as much as 6% for a soft centre in a narrow gap, and so a splitting of that size doesn't show a real distortion. A guest's move off its site may be false too. Orbitals are Kohn–Sham ones at the supercell's one k-point, which misses the band edges, and count from that functional's own valence-band top with no correction for the cell's charge, so they aren't transition levels. The nearest atoms needn't all be bonded.", "host_band_edges_on_r²SCAN's_structure_with_the_mean_potentials_aligned": {"r²SCAN": {"valence_band_top_eV": 0.0, "conduction_band_bottom_eV": 1.93}, "HSE06": {"valence_band_top_eV": -0.3, "conduction_band_bottom_eV": 1.98}}, "host_static_permittivity_in_r²SCAN_principal_values": [9.5, 9.5, 9.5], "r²SCAN": {"moments_and_shares": "within VASP's atomic spheres", "by_charge": {"+2": {"nearest_atoms_Å": {"P": [2.37, 2.37, 2.42, 2.42], "Al": [2.81, 2.85, 2.85, 2.85, 2.85, 2.91]}, "largest_move_of_a_host_atom_Å": 0.12, "the_cell's_moment_μB": 4, "moment_on_the_guest_μB": 3.1, "highest_filled_orbital": {"eV": 0.1, "percent_on_the_guest": 62}, "lowest_empty_orbital": {"eV": 0.51, "percent_on_the_guest": 60}}, "+1": {"no_atom_moved_in_this_functional": true, "nearest_atoms_Å": {"P": [2.41, 2.41, 2.42, 2.42], "Al": [2.79, 2.8, 2.81, 2.81, 2.82, 2.82]}, "largest_move_of_a_host_atom_Å": 0.08, "the_cell's_moment_μB": 5, "moment_on_the_guest_μB": 3.38, "highest_filled_orbital": {"eV": 0.51, "percent_on_the_guest": 62}, "lowest_empty_orbital": {"eV": 2.18, "percent_on_the_guest": 44}}}}, "HSE06": {"moments_and_shares": "Hirshfeld's and Voronoi's, in our DFT code", "by_charge": {"+2": {"nearest_atoms_Å": {"P": [2.37, 2.37, 2.43, 2.43], "Al": [2.82, 2.85, 2.85, 2.85, 2.86, 2.92]}, "largest_move_of_a_host_atom_Å": 0.14, "the_cell's_moment_μB": 4, "moment_on_the_guest_μB": 3.37, "highest_filled_orbital": {"eV": -0.22, "percent_on_the_guest": 24}, "lowest_empty_orbital": {"eV": 1.15, "percent_on_the_guest": 44}}, "+1": {"nearest_atoms_Å": {"P": [2.43, 2.43, 2.43, 2.44], "Al": [2.81, 2.81, 2.81, 2.82, 2.82, 2.82]}, "largest_move_of_a_host_atom_Å": 0.08, "the_cell's_moment_μB": 5, "moment_on_the_guest_μB": 3.79, "highest_filled_orbital": {"eV": 0.32, "percent_on_the_guest": 32}, "lowest_empty_orbital": {"eV": 2.67, "percent_on_the_guest": 9}}}}, "DD-RSH-CAM": {"moments_and_shares": "Hirshfeld's and Voronoi's, in our DFT code", "by_charge": {"+2": {"nearest_atoms_Å": {"P": [2.39, 2.39, 2.44, 2.45], "Al": [2.83, 2.86, 2.86, 2.86, 2.87, 2.92]}, "largest_move_of_a_host_atom_Å": 0.15, "the_cell's_moment_μB": 4, "moment_on_the_guest_μB": 3.48, "highest_filled_orbital": {"eV": -0.28, "percent_on_the_guest": 1}, "lowest_empty_orbital": {"eV": 1.86, "percent_on_the_guest": 45}}, "+1": {"nearest_atoms_Å": {"P": [2.44, 2.44, 2.45, 2.45], "Al": [2.81, 2.81, 2.82, 2.82, 2.82, 2.82]}, "largest_move_of_a_host_atom_Å": 0.08, "the_cell's_moment_μB": 5, "moment_on_the_guest_μB": 3.97, "highest_filled_orbital": {"eV": 0.15, "percent_on_the_guest": 22}, "lowest_empty_orbital": {"eV": 2.93, "percent_on_the_guest": 5}}}}}, "structure": {"host": {"relaxed_in": "r²SCAN", "relaxed_by": "our DFT code", "cell": {"a": 5.478}, "sites": [["Al", "4a", 0, 0, 0], ["P", "4c", 0.25, 0.25, 0.25]], "starting_structure": "a measured one from the Crystallography Open Database"}, "defect_in_r²SCAN": {"supercell_vectors_Å": [[-8.218, 0.0, 8.218], [0.0, 8.218, 8.218], [-8.218, 8.218, 0.0]], "the_16_nearest_atoms_from_the_guest_by_charge_Å": {"+2": [["P", -1.39, 1.32, 1.4], ["P", 1.39, 1.32, -1.39], ["P", -1.37, -1.45, -1.37], ["P", 1.37, -1.45, 1.37], ["Al", 0.0, 2.81, 0.0], ["Al", 2.84, -0.05, 0.0], ["Al", -2.85, -0.04, 0.0], ["Al", 0.0, -0.05, -2.85], ["Al", 0.0, -0.05, 2.85], ["Al", 0.0, -2.91, 0.0], ["P", 1.38, 4.07, 1.39], ["P", -1.39, 4.07, -1.39], ["P", 4.12, 1.33, 1.39], ["P", -1.39, 1.33, -4.12], ["P", -4.12, 1.33, -1.39], ["P", 1.39, 1.33, 4.13]], "+1": [["P", -1.39, -1.37, -1.4], ["P", -1.38, 1.41, 1.39], ["P", 1.4, 1.4, -1.39], ["P", 1.4, -1.39, 1.4], ["Al", 0.0, -2.79, 0.0], ["Al", -2.8, 0.01, 0.0], ["Al", 0.01, 0.0, 2.81], ["Al", 0.01, 0.01, -2.81], ["Al", 2.82, 0.0, 0.01], ["Al", 0.01, 2.82, 0.0], ["P", -1.37, -4.1, 1.38], ["P", -4.11, -1.37, 1.38], ["P", 1.38, -4.11, -1.38], ["P", -1.37, -1.37, 4.12], ["P", 1.39, -1.37, -4.12], ["P", -4.11, 1.39, -1.38]]}}}, "notes": {"on all the methods": ["Charges from +4 to −2 were calculated, in a supercell of 54 atoms whose images lie 11.6 Å apart. There, at one mean-value k-point, away from Γ, VASP relaxed 97 defect structures with PBEsol, and then, with r²SCAN, the best at each charge that the defect held. A relaxation stops, often at its first step in the second functional, once it is predicted to gain under 4 meV more in the first or 8 meV in the second (16 after its first step), and that gain is counted. One that runs out of steps may have up to 50 meV left. The size correction (after Kumagai and Oba) uses a static permittivity of 9.5. Of the structures in PBEsol, 44 began from random places, at charges of +3, +2, +1, 0 and −1. Where PBEsol left other forms near the best there, the lowest few were relaxed in r²SCAN too. Last, six in PBEsol began from the best structure of a nearby charge. That stage, with its finds carried to nearby charges, lowered the first supercell's own state by 0.33 eV at +2 and 0.77 eV at +1.", "Only its likeliest places and some random ones were calculated, so a lower one may have been missed.", "A guest that takes a host atom's site, and leaves that atom between the others, can count as this defect too, but the search often misses such forms. The values aren't compared with those of the two as separate defects, which may cost less.", "Only the nearest neighbours are listed, so longer bonds may be left out.", "Every value leaves out spin–orbit coupling, which in r²SCAN narrows the host's gap by 0.02 eV (1%).", "The host was relaxed with its symmetry kept. On a coarser k-mesh that both codes took, VASP's gap with the supercell's PAW files differs from our DFT code's in HSE06 by +0.004 eV (+0.2%), and in DD-RSH-CAM by +0.014 eV (+0.6%).", "DD-RSH-CAM's share of exact exchange comes from the electronic permittivity in r²SCAN, and wasn't made self-consistent. Fitted to the screening in the random-phase approximation on r²SCAN's bands, its inverse range is 1.23 Å⁻¹.", "The search can still miss a lower structure. In 91 settled defects of a random sample, twelve further random starting structures at each charge that they held lowered the least energy at some Fermi level by over 0.1 eV in 11, in r²SCAN's first supercell. The median of those falls was 0.4 eV (17% of the gap), and the largest 1.9 eV. Counting unstable charges too, 27 of 424 states fell by over 0.1 eV. This record's values include no such further random structures.", "At a charge of +2, the stage with random starts replaced the search's earlier state, for a gain of under 0.5 eV. That earlier state didn't go on to any larger supercell or hybrid, where it could be the lower. ", "To scale any error here, 0.1 eV is 4.4% of this crystal's gap in HSE06. The tests and other runs of ours that the methods' notes cite mostly used earlier builds of the programs."], "on r²SCAN": ["Aligned by the mean electrostatic potential, HSE06's valence-band top lies 0.30 eV below r²SCAN's, and its conduction-band bottom 0.05 eV above r²SCAN's, whose gap is 1.93 eV with the supercell's settings. Unless it is said below, a deep level stays put while those edges move, so its depth changes by that edge's shift.", "With r²SCAN, VASP also relaxed the states that are stable or nearly so in a larger supercell, of 128 atoms whose images lie 15.5 Å apart, and corrected them likewise. That changed their energies by +0.03 eV at +2 and −0.02 eV at +1. The results include those changes, while the structures and the relaxation that follows a capture are the first cell's. Any other charge takes the change of the nearest one that was repeated. Counting from the valence-band top, the first cell alone gave (+2/+1) at 0.32 eV; (+1/0) not settled.", "The level (+1/0) isn't given: a further electron may well be held like the one before it, but this method can't show how deeply. It isn't known whether the defect can turn negative.", "At a charge of +2, with four unpaired electrons and 96% of the atoms' spin on one Cr, it has 4 P at 2.37 to 2.42 Å and 5 Al at 2.81 to 2.85 Å. At a charge of +1, with five unpaired electrons and 94% of the atoms' spin on one Cr, it has 4 P at 2.41 Å and 6 Al at 2.81 Å.", "From its element at 0 K, whatever else that would form, it costs 0.06 eV less.", "At a charge of +2 the defect can capture an electron from the conduction-band bottom, which frees 2.01 eV. The atoms then move, by 0.9 amu^½ Å in mass-weighted distance, and give 0.18 eV to phonons, so the emission peaks at 1.83 eV. Of that relaxation, 0.05 eV is the correction for the cell's size, mostly for the ions' polarisation beyond it. The motion and its forces are only those within the cell. By the forces that set off that motion, the phonons' mean energy is 49 meV, and so the Huang–Rhys factor is 3.7. That makes the band 0.22 eV wide at half its height in the cold, and 0.26 eV at 300 K. The two states' parabolas cross 4.6 eV up, which is the classical barrier to capture without light. Any error in HSE06's gap passes into these energies. Stiff modes rule the phonons' mean energy, so the Huang–Rhys factor is a lower bound. This isn't the light of a transition within Cr's own d or f shells, which wasn't calculated. In our tests of an earlier version of this method in GaN, emission peaks were 0.15 to 0.9 eV too low, or 4 to 26% of its gap.", "Where Cr has a partly filled d or f shell, its levels are less sure, since r²SCAN misplaces such a shell. At a charge of +4 a state with four unpaired electrons lay lowest in PBEsol, but had some of its charge in a band. So the one that was kept, with two unpaired electrons, may be an excited state, and that charge more stable than it seems. That near the valence-band top, and at so high a charge, (+2/+1) may not lie in the gap at all, given the error of the correction for the cell's size.", "These further numbers aren't settled. By r²SCAN's own states, at +4, +3, +2, +1, 0, −1 and −2, (+1/0) lies 0.82 eV inside the conduction band.", "These numbers aren't settled, and are only for information. With the Fermi level at the valence-band top, the formation energy came out at 2.43 eV or less at a charge of 0. A bound isn't a run's energy, but that of the next charge with a weakly bound carrier added.", "With the Fermi level at the valence-band top, the formation energy is 1.30 eV at a charge of +4, 5.14 eV at −1 and 8.20 eV at −2. By these runs those charges are never stable, and in a larger cell the defect may not keep them.", "With the Fermi level less than 0.04 eV above the valence-band top its energy is below zero, so it would form until it had pushed the Fermi level back.", "At a charge of +3, where it isn't stable, the last carriers may be the band's own, which only so small a cell holds near the defect. The size correction reaches 2.2 eV in the first supercell, so the energy at a charge of +3 is less sure. The level (+2/+1) lies inside r²SCAN's own valence band, and would leave the gap if it moved with that edge to HSE06's.", "The chemical potentials rest on energies at 0 K in r²SCAN, by our DFT code, of the elements, the host and any competing phases, each relaxed within its symmetry and searched for lower magnetic states in small cells. Those phases were picked from lists of known and predicted crystals by earlier calculations and learned potentials' estimates, so one may have been missed. Unmeasured cells that seem to be only the host with a little of the guest weren't counted.", "The potentials depend on a compound of which our lists have no measured structure. If it isn't really so stable, the defect would usually cost less."], "on HSE06": ["Our DFT code then relaxed the perfect cell and ten of the defect's structures in HSE06, on the same lattice. The perfect cell's atoms hardly moved. The valence-band top is the perfect cell's highest level, moved by HSE06's step from its k-point to the true top, and the gap of 2.3 eV is HSE06's by our DFT code.", "At each structure's end our DFT code searched for a lower electronic state, with the net spin free. The atoms were held in that search, so it can miss a state that is lower only once they have moved. At a charge of 0 the state that counts is that search's, with four unpaired electrons, and lies 0.40 eV below the state with no net spin from which the search began, which is part of its gain on relaxing.", "With r²SCAN, VASP also relaxed the states that are stable or nearly so in a larger supercell, of 128 atoms whose images lie 15.5 Å apart, and corrected them likewise. That changed their energies by +0.03 eV at +2 and −0.02 eV at +1. HSE06 wasn't run in that cell, and its energies at those charges are given the same changes. Any other charge takes the change of the nearest one that was repeated.", "As the Fermi level rises through the gap, the defect's charge goes from +2 to +1, then 0. (+2/+1) lies 0.15 eV above the valence-band top and 2.13 eV below the conduction-band bottom. (+1/0) isn't settled: at a charge of 0, a further electron may well be held like the one before it, but this method can't show by how much. It isn't known whether the defect can turn negative.", "Counting from the valence-band top, the study from r²SCAN's energies, in the same gap, has (+2/+1) at 0.27 eV; (+1/0) not settled.", "At a charge of +2, with four unpaired electrons and 83% of the atoms' spin on one Cr, it has 4 P at 2.37 to 2.43 Å and 5 Al at 2.82 to 2.86 Å. At a charge of +1, with five unpaired electrons and 76% of the atoms' spin on one Cr, it has 4 P at 2.43 Å and 6 Al at 2.81 Å.", "In HSE06 some of the charge is in a band at a charge of +4, so that state is left out.", "The defect's own relaxation in HSE06 gained 0.01 eV at +3, 0.01 eV at +2, 0.01 eV at +1, 0.41 eV at 0, 0.05 eV at −1 and 0.05 eV at −2.", "At a charge of +2 the defect can capture an electron from the conduction-band bottom, which frees 2.13 eV. The atoms then move, by 1.0 amu^½ Å in mass-weighted distance, and give 0.22 eV to phonons, so the emission peaks at 1.91 eV. Of that relaxation, 0.05 eV is the correction for the cell's size, mostly for the ions' polarisation beyond it. The motion and its forces are only those within the cell. By the forces that set off that motion, the phonons' mean energy is 49 meV, and so the Huang–Rhys factor is 4.6. That makes the band 0.25 eV wide at half its height in the cold, and 0.29 eV at 300 K. The two states' parabolas cross 4.1 eV up, which is the classical barrier to capture without light. Any error in HSE06's gap passes into these energies. Stiff modes rule the phonons' mean energy, so the Huang–Rhys factor is a lower bound. This isn't the light of a transition within Cr's own d or f shells, which wasn't calculated. This hybrid's light, as it's calculated here, wasn't checked against measurement.", "Where Cr has a partly filled d or f shell, its levels are less sure, since its starting structures and spins come from semilocal functionals, and a hybrid too can misplace such a shell. That near the valence-band top, and at so high a charge, (+2/+1) may not lie in the gap at all, given the error of the correction for the cell's size.", "These further numbers aren't settled. By HSE06's own states, at +4, +3, +2, +1, 0, −1 and −2, (+1/0) lies 0.83 eV inside the conduction band. The energy of so spread an electron depends on the cell. At its one k-point, the perfect crystal's lowest empty level lies 0.61 eV above the conduction-band bottom, and the electron gains up to 0.12 eV by exchange with itself."], "on DD-RSH-CAM": ["Our DFT code then relaxed the perfect cell and ten of the defect's structures in DD-RSH-CAM, on the same lattice. The perfect cell's atoms hardly moved. The valence-band top is the perfect cell's highest level, moved by DD-RSH-CAM's step from its k-point to the true top, and the gap of 2.5 eV is DD-RSH-CAM's by our DFT code. DD-RSH-CAM's share of exact exchange falls from 100% at short range to 14% at long range, which is the inverse of the crystal's electronic permittivity, and is half way between at 0.4 Å.", "At each structure's end our DFT code searched for a lower electronic state, with the net spin free. The atoms were held in that search, so it can miss a state that is lower only once they have moved. At a charge of 0 it found a state 1.08 eV lower, with a net moment of 4.0 μB, which isn't counted, since a carrier is in a band or a wide orbital there, which gains too much by exchange with itself in so small a cell.", "With r²SCAN, VASP also relaxed the states that are stable or nearly so in a larger supercell, of 128 atoms whose images lie 15.5 Å apart, and corrected them likewise. That changed their energies by +0.03 eV at +2 and −0.02 eV at +1. DD-RSH-CAM wasn't run in that cell, and its energies at those charges are given the same changes. Any other charge takes the change of the nearest one that was repeated.", "As the Fermi level rises through the gap, the defect's charge goes from +2 to +1, then 0. (+2/+1) lies 0.38 eV above the valence-band top and 2.11 eV below the conduction-band bottom. (+1/0) isn't settled: at a charge of 0, a further electron may well be held like the one before it, but this method can't show by how much. It isn't known whether the defect can turn negative.", "Counting from the valence-band top, the study from r²SCAN's energies, in HSE06's gap of 2.3 eV, has (+2/+1) at 0.27 eV; (+1/0) not settled. That puts (+2/+1) 2.01 eV below HSE06's conduction-band bottom.", "At a charge of +2, with four unpaired electrons and 86% of the atoms' spin on one Cr, it has 4 P at 2.39 to 2.45 Å and 5 Al at 2.83 to 2.87 Å. At a charge of +1, with five unpaired electrons and 79% of the atoms' spin on one Cr, it has 4 P at 2.45 Å and 6 Al at 2.82 Å.", "In DD-RSH-CAM some of the charge is in a band at a charge of +4, so that state is left out.", "The defect's own relaxation in DD-RSH-CAM gained 0.03 eV at +3, 0.02 eV at +2, 0.03 eV at +1, 0.11 eV at 0, 0.13 eV at −1 and 0.14 eV at −2.", "At a charge of +2 the defect can capture an electron from the conduction-band bottom, which frees 2.11 eV. The atoms then move, by 1.0 amu^½ Å in mass-weighted distance, and give 0.23 eV to phonons, so the emission peaks at 1.88 eV. Of that relaxation, 0.05 eV is the correction for the cell's size, mostly for the ions' polarisation beyond it. The motion and its forces are only those within the cell. By the forces that set off that motion, the phonons' mean energy is 48 meV, and so the Huang–Rhys factor is 4.8. That makes the band 0.25 eV wide at half its height in the cold, and 0.29 eV at 300 K. The two states' parabolas cross 3.8 eV up, which is the classical barrier to capture without light. Any error in DD-RSH-CAM's gap passes into these energies. Stiff modes rule the phonons' mean energy, so the Huang–Rhys factor is a lower bound. This isn't the light of a transition within Cr's own d or f shells, which wasn't calculated. This hybrid's light, as it's calculated here, wasn't checked against measurement.", "Where Cr has a partly filled d or f shell, its levels are less sure, since its starting structures and spins come from semilocal functionals, and a hybrid too can misplace such a shell.", "These further numbers aren't settled. Another state at a charge of 0 isn't counted, since some of the charge is in a band. If it is counted, then by DD-RSH-CAM's own states, at +4, +3, +2, +1, 0, −1 and −2, (+1/0) lies 0.55 eV inside the conduction band. The energy of so spread an electron depends on the cell. At its one k-point, the perfect crystal's lowest empty level lies 0.61 eV above the conduction-band bottom, and the electron gains up to 0.24 eV by exchange with itself."]}, "run_times": ["HSE06 single point, with a search for lower states, in our DFT code, 2 runs (54 to 55 atoms): 108 to 390 s each on 8 vCPUs (AMD EPYC, Intel Xeon).", "HSE06 relaxation, with a search for lower states, in our DFT code, 11 runs (54 to 55 atoms): 38 to 739 s each on 8 vCPUs (AMD EPYC, Intel Xeon).", "HSE06 band edges of the host in our DFT code (2 atoms): 19 s on 16 vCPUs (Intel Xeon).", "DD-RSH-CAM single point, with a search for lower states, in our DFT code, 2 runs (54 to 55 atoms): 143 to 292 s each on 8 vCPUs (AMD EPYC, Intel Xeon).", "DD-RSH-CAM relaxation, with a search for lower states, in our DFT code, 11 runs (54 to 55 atoms): 225 to 2,461 s each on 8 vCPUs (AMD EPYC, Intel Xeon).", "DD-RSH-CAM band edges of the host in our DFT code (2 atoms): 33 s on 16 vCPUs (Intel Xeon).", "HSE06 single point of a reference in our DFT code (2 atoms): 29 s on 8 vCPUs (AMD EPYC).", "r²SCAN single point, with a search for lower states, in our DFT code, 3 runs (54 to 55 atoms): 36 to 49 s each on 8 vCPUs (AMD EPYC, Intel Xeon).", "r²SCAN single point of a reference in our DFT code (2 atoms): 8 s on 8 vCPUs (AMD EPYC)."]}